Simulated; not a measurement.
{"formula": "Y2CuGa", "space_group": "P4/mmm", "property": "electric field gradients and quadrupole couplings", "method": {"name": "r²SCAN", "program": "dft", "known_error": "In our tests on 74 crystals, 83 quadrupole couplings of various elements lay typically 10% from the measured ones, and within 25% four times in five, though small ones can be far off."}, "notes": ["The gradients are for atoms at rest. Vzz is the tensor's principal value of largest size. A coupling is the size of eQVzz/h, for the isotope's tabulated quadrupole moment Q (Stone, IAEA, INDC(NDS)-0833, 2021)."], "caution": "Some of these results are doubtful; see the notes after them.", "structure": {"cell": {"a": 3.491, "c": 7.175}, "sites": [["Y", "2g", 0, 0, 0.2406], ["Cu", "1c", 0.5, 0.5, 0], ["Ga", "1d", 0.5, 0.5, 0.5]], "relaxed_in": "r²SCAN", "starting_structure": "a calculated one from the Alexandria database"}, "values": {"sites": {"Y": {"Vzz_1e21_V_per_m2": -0.94, "asymmetry": 0.0}, "Cu": {"Vzz_1e21_V_per_m2": 0.89, "asymmetry": 0.0, "Vzz_axis": "along c", "isotope": "63Cu", "quadrupole_coupling_size_MHz": 4.74, "highest_NQR_line_MHz": 2.37}, "Ga": {"Vzz_1e21_V_per_m2": -4.94, "asymmetry": 0.0, "isotope": "69Ga", "quadrupole_coupling_size_MHz": 20.4, "highest_NQR_line_MHz": 10.2}}}, "ground_state": {"method": "r²SCAN", "program": "dft", "energy_above_hull_meV_per_atom": 60, "magnetic_order": "none"}, "notes_on_the_results": {"notes": ["At Cu, a coarser mesh of k-points changes the gradient by 5%.", "By Löwdin's projections, Cu's d orbitals hold 9.70 electrons, and dxy + dx²−y² − (dxz + dyz)/2 − dz² is −0.02, with z along the axis of Vzz. These counts move charge from anions to cations, so they compare only between sites with like neighbours, and to about 0.03 electron. A positive imbalance makes Vzz more positive, but uneven p orbitals, which aren't counted, often outweigh it.", "At Y and Ga, a coarser mesh of k-points may change the gradient by up to a quarter, or by 0.04 × 10²¹ V/m² where it is small.", "The remaining notes are on the crystal's structure and ground state.", "Another structure of this formula, one built by analogy with a form of Pm₂CuGa, in space group Fm-3m, lies 17 meV per atom below the crystal."]}, "run_times": {"this_property": ["r²SCAN single point with electric field gradients (4 atoms, 11,264 k-points): 27 s on 16 vCPUs (Intel Xeon).", "r²SCAN single point with electric field gradients (4 atoms, 4,536 k-points): 32 s on 4 vCPUs (Intel Xeon).", "r²SCAN single point (4 atoms, 2,352 k-points): 27 s on 4 vCPUs (Intel Xeon).", "Together these used 11 vCPU-minutes."]}}